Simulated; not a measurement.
{"formula": "La2Pd4Ga3", "space_group": "Cmce", "property": "Bader charges", "method": {"name": "r²SCAN, with Bader's analysis of the density", "program": "our DFT code", "known_error": "In our tests on over 100 crystals, our DFT code's and VASP's mean charges of an element differed by 0.01 e in the median, and by about 0.3 e at most, in perchlorates, where our DFT code's match a calculation with all the electrons."}, "notes": ["Sites are numbered by element in the order of the structure's list, and are given only where an element's atoms differ by 0.05 e or more.", "A Bader charge is not an oxidation state: in a salt it's usually smaller, and in an alloy it also counts how the atoms share the space.", "Our own script averages the atoms' charges, and gives any maximum of the density on a bond between two like atoms of a non-metal or metalloid to those atoms.", "Electrons between the atoms, as in an electride, count as an atom's unless the density has a maximum there."], "values": {"mean_charges_e": {"La": 1.49, "Pd": -0.83, "Ga": 0.11}, "charges_of_unlike_sites_e": {"Pd1": -0.77, "Pd2": -0.89, "Ga1": 0.02, "Ga2": 0.16}, "mean_basin_volumes_Å3": {"La": 21.2, "Pd": 20.7, "Ga": 15.9}}, "structure": {"cell": {"a": 5.744, "b": 15.9, "c": 7.563}, "sites": [["La", "8f", 0, 0.1096, 0.4195], ["Pd", "8e", 0.25, 0.4336, 0.25], ["Pd", "8f", 0, 0.1824, 0.0169], ["Ga", "4a", 0, 0, 0], ["Ga", "8e", 0.25, 0.2691, 0.25]], "relaxed_in": "r²SCAN", "starting_structure": "a calculated one from the Alexandria database"}, "ground_state": {"method": "r²SCAN", "program": "our DFT code", "energy_above_hull_meV_per_atom": 38, "magnetic_order": "none"}, "run_times": {"this_property": ["Our DFT code, r²SCAN single point with Bader charges (18 atoms, 320 k-points): 31 s on 16 vCPUs (AMD EPYC)."]}}